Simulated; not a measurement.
{"formula": "PbZrF6", "space_group": "Cmme", "property": "surface energy and band edges", "of": {"face": "(1 1 0)", "termination": "2 F, with F at 0.75 Å beneath it as cut"}, "method": {"name": "r²SCAN on a slab, with HSE06 for the band edges that are marked so", "program": "dft", "known_error": "In our tests on ten faces, ionisation energies were on average 0.4 eV off in HSE06 and 0.8 in r²SCAN, and up to 1.1 and 1.7 too low (MgO), and seven faces' affinities 0.3 and 0.4 eV off on average, and up to 0.9 and 1.2; the surface energy is untested."}, "notes": ["The cut breaks 5.5 Pb–F (2.45 Å) and 5.5 Zr–F (2.22 Å) bonds per nm², for the two new faces together.", "The slab is bare and stoichiometric. A learned potential (PET-OMat) chose its cut and starting positions, from which r²SCAN relaxed it, with its middle held. A reconstruction may have been missed.", "The remaining notes are on the crystal's structure and ground state.", "The gap of a halide in r²SCAN is typically 25 to 35% too narrow, by our tests.", "With spin–orbit coupling a gap in r²SCAN is usually too narrow, so it needn't be nearer the real one than the gap without."], "values": {"surface_energy_J_per_m2": 0.4, "ionisation_energy_eV": 8.62, "electron_affinity_eV": 3.0, "ionisation_energy_hse06_eV": 9.32, "electron_affinity_hse06_eV": 2.75, "gap_at_face_eV": 5.62, "tensile_surface_stress_averaged_over_directions_N_per_m": 1.1, "outer_atoms_move_out_from_slab_middle_A": {"F": {"least": -0.02, "greatest": 0.11}}}, "structure": {"cell": {"a": 7.542, "b": 11.221, "c": 5.334}, "sites": [["Pb", "4g", 0, 0.25, 0.4686], ["Zr", "4a", 0.25, 0, 0], ["F", "8m", 0, 0.0701, 0.1616], ["F", "16o", 0.1871, 0.1281, 0.7441]], "relaxed_in": "r²SCAN", "starting_structure": "a calculated one from the Materials Project", "slab": {"atoms": 48, "thickness_A": 18.8, "surface_cell": {"a": 5.33, "b": 6.76, "gamma": 90.0}}}, "ground_state": {"method": "r²SCAN", "program": "dft", "energy_above_hull_meV_per_atom": 0, "magnetic_order": "none"}, "notes_on_the_results": {"notes": ["The values leave out spin–orbit coupling, which takes the crystal's gap from 5.62 to 5.03 eV, and can move both band edges."]}, "run_times": {"this_property": ["The learned potential PET-OMat, first guess at the structure, which DFT may not use (16 atoms): 10 s on 4 vCPUs (AMD EPYC).", "The learned potential PET-OMat, screening and relaxations of candidate slabs, 3 runs (at most 128 atoms): from 68 s (1 face) to 10 min (14 faces) on 16 vCPUs (Intel Xeon), summing to 14 min.", "r²SCAN relaxation in a fixed cell, 2 runs (cell with vacuum): 27 s (32 atoms, 9 k-points, 10 steps) and 35 s (48 atoms, 6 k-points, 9 steps) on 16 vCPUs (AMD EPYC).", "r²SCAN single point, 3 runs: from 7 s (16 atoms, 54 k-points) to 28 s (32 atoms, 12 k-points, cell with vacuum) on 4 vCPUs (Intel Xeon), summing to 46 s.", "r²SCAN single point (48 atoms, 9 k-points, cell with vacuum): 17 s on 16 vCPUs (AMD EPYC).", "r²SCAN relaxation in a fixed cell, 4 runs (cell with vacuum): from 7 s (32 atoms, 9 k-points, 6 steps) to 50 s (80 atoms, 6 k-points, 8 steps) on 16 vCPUs (AMD EPYC), summing to 1.7 min.", "r²SCAN single point, 3 runs (cell with vacuum): from 10 s (48 atoms, 4 k-points) to 28 s (80 atoms, 9 k-points) on 16 vCPUs (AMD EPYC), summing to 52 s.", "r²SCAN single point, 5 runs: from 8 s (16 atoms, 45 k-points) to 23 s (48 atoms, 9 k-points, cell with vacuum) on 4 vCPUs (AMD EPYC), summing to 94 s.", "r²SCAN single point with band energies, 3 runs (cell with vacuum): from 16 s (48 atoms, 9 k-points, bands at 13 k-points) to 54 s (80 atoms, 9 k-points, bands at 20 k-points) on 16 vCPUs (AMD EPYC), summing to 1.7 min.", "r²SCAN single point with band energies (16 atoms, 36 k-points, bands at 1 k-point): 9 s on 4 vCPUs (AMD EPYC).", "HSE06 single point with band energies (16 atoms, 36 k-points, bands at 4 k-points): 14 s on 16 vCPUs (AMD EPYC).", "HSE06 single point, 3 runs (cell with vacuum): from 21 s (32 atoms, 4 k-points) to 59 s (48 atoms, 4 k-points) on 16 vCPUs (AMD EPYC), summing to 1.9 min.", "Together these used 5.9 vCPU-hours.", "These runs were for 3 cuts of its faces together."]}}